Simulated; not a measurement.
{"formula": "Y2InSbO7", "space_group": "Imma", "property": "Mössbauer parameters", "of": {"nucleus": "121Sb"}, "method": {"name": "r²SCAN", "program": "dft", "known_error": "In our tests its isomer shifts missed 16 measured ones by 0.5 mm/s on average, and its quadrupole couplings missed 83 measured ones of various elements, three of them Sb's, by 10% in the median."}, "notes": ["The parameters are for atoms at rest. Velocities are for the γ ray of 37.13 keV. The coupling is eQVzz, for the ground level's tabulated quadrupole moment Q of −543 mb (Stone, IAEA, INDC(NDS)-0833, 2021).", "The isomer shift is against InSb, from the density at the nucleus by a straight line that is fitted to the measured shifts of 16 sites. In our tests that line put InSb itself at +0.47 mm/s, and not at zero. How well it ranks similar crystals hasn't been tested.", "Spin–orbit coupling is left out, which can move the gradients at and beside In and Sb. In our tests it moved some heavy elements' by next to nothing, and Bi's in Bi₂Se₃ by over half.", "The remaining notes are on the crystal's structure and ground state.", "The gap in r²SCAN is typically 20 to 30% too narrow, by our tests."], "values": {"sites": {"Sb": {"isomer_shift_mm_per_s": 8.15, "quadrupole_coupling_mm_per_s": -5.05, "Vzz_1e21_V_per_m2": 11.5, "asymmetry": 0.39, "Vzz_axis": "at 79° to its shortest bond (to O)"}}}, "structure": {"cell": {"a": 7.28, "b": 7.468, "c": 10.408}, "sites": [["Y", "4a", 0, 0, 0], ["Y", "4c", 0.25, 0.25, 0.25], ["In", "4d", 0.25, 0.25, 0.75], ["Sb", "4b", 0, 0, 0.5], ["O", "4e", 0, 0.25, 0.1298], ["O", "4e", 0, 0.25, 0.4342], ["O", "4e", 0, 0.25, 0.8564], ["O", "16j", 0.2011, 0.0229, 0.6252]], "relaxed_in": "r²SCAN", "starting_structure": "a guess, made by putting other elements into another crystal's structure, and relaxing or resizing it with learned potentials"}, "ground_state": {"method": "r²SCAN", "program": "dft", "energy_above_hull_meV_per_atom": 0, "magnetic_order": "none"}, "notes_on_the_results": {"notes": ["By Löwdin's projections, Sb's valence shell holds 0.97 s and 1.77 p electrons, of which the p orbital along the axis of Vzz holds 0.58 electrons, and the two across it 0.59 each on average. These counts move charge from anions to cations, so they compare only between sites with like neighbours, and to about 0.03 electron. In our tests an imbalance of under 0.2 electron followed the gradient poorly. In a few test crystals an s electron was worth about −19 mm/s of shift, and a p electron +1."]}, "run_times": {"this_property": ["r²SCAN single point with electric field gradients (22 atoms, 5×5×5 k-mesh): 17 s on 4 vCPUs (AMD EPYC).", "r²SCAN single point (22 atoms, 5×5×5 k-mesh): 26 s on 4 vCPUs (AMD EPYC).", "Together these used 2.9 vCPU-minutes."]}}